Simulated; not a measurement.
{"formula": "Yb2MgS4", "space_group": "Fd-3m", "property": "band gap and magnetic moments under pressure", "method": {"name": "r²SCAN, from cells of slightly less and more volume with the shape and atoms relaxed, at 0 K", "program": "dft", "known_error": "In our tests of r²SCAN on nine mostly stiff crystals without moments, the gap's dE/d ln V was on average 1.0 eV from the measured one and its dE/dP 7 meV per GPa, though a soft crystal's error per GPa can be many times that, and those tests say nothing of a magnet's slopes."}, "notes": ["The slopes leave out spin–orbit coupling, which can change them.", "The remaining notes are on the crystal's structure and ground state.", "r²SCAN binds trivalent Yb too weakly, by about 0.6 eV for each Yb atom beyond its usual error, and divalent YbCl₂ by 0.4, in our tests against measurement. It also puts Yb's filled 4f levels too high, which narrows the gap of a compound of divalent Yb or closes it.", "Beside the open 4f shell of trivalent Ce, Eu or Yb, the gap in r²SCAN usually opens at the 4f levels, and was 4 to 8 times too narrow in our tests on five oxides.", "r²SCAN can choose the wrong magnetic order, or give one to a crystal that really has none."], "caution": "Some of these results are doubtful; see the notes after them.", "structure": {"origin_choice": 2, "cell": {"a": 11.009}, "sites": [["Yb", "16c", 0, 0, 0], ["Mg", "8b", 0.375, 0.375, 0.375], ["S", "32e", 0.2453, 0.2453, 0.2453]], "relaxed_in": "r²SCAN", "starting_structure": "a measured one from the Crystallography Open Database"}, "values": {"gap_slope_with_pressure_meV_per_GPa": 3.6, "gap_slope_with_log_volume_eV": -0.23, "least_direct_gap_slope_with_log_volume_eV": -0.27, "log_moment_slope_with_log_volume": -0.21, "hydrostatic_bulk_modulus_GPa": 65.4}, "ground_state": {"method": "r²SCAN", "program": "dft", "energy_above_hull_meV_per_atom": 57, "band_gap_eV": 0.11, "band_gap_with_spin_orbit_eV": 0.09, "magnetic_order": "antiferromagnetic", "kind_of_order_is_decided_in_this_method": false}, "notes_on_the_results": {"notes": ["With 1% less and more volume (steps of 0.01 in ln V), and the shape and atoms relaxed, in the same magnetic order, the pressure changes by +0.67 and −0.64 GPa, which is a bulk modulus of 65.4 GPa.", "The r²SCAN gap changes by +2 meV when squeezed and by −2 meV when stretched, so dE/d ln V is −0.23 eV and dE/dP is 3.6 meV per GPa.", "The least direct gap changes by +3 meV when squeezed and by −3 meV when stretched, so its dE/d ln V is −0.27 eV and its dE/dP is 4.1 meV per GPa.", "The integral of the spin density's size, which is 0.24 μB per atom, changes by +0.21% when squeezed and by −0.22% when stretched, so d ln m/d ln V is −0.21.", "Its elastic constants didn't settle whether the structure is mechanically stable, and these results are for it with its symmetry kept.", "A slope of under 1 eV in the volume is within the method's error, so even its sign is unsure.", "The remaining notes are on the crystal's structure and ground state.", "Learned potentials relaxed some other structures of this formula and put them higher, and DFT didn't calculate them, so one may still be lower.", "The magnetic order is undecided, since the states that were compared may fill their orbitals differently.", "The ground state's band edges weren't searched for again with spin–orbit coupling, so its gap with that may be too wide."]}, "run_times": {"this_property": ["r²SCAN relaxation in a fixed cell, 5 runs (28 atoms, 64 k-points, spin-polarised): from 4.0 min to 7.0 min (both of those: 3 steps) on 16 vCPUs (AMD EPYC), summing to 26 min.", "r²SCAN single point with band energies, 3 runs (28 atoms, 64 k-points, bands at 64 k-points, spin-polarised): 53 to 85 s each on 16 vCPUs (AMD EPYC), summing to 3.5 min.", "Together these used 8.0 vCPU-hours."]}}